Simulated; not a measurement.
{"formula": "TeSeO4", "space_group": "Cc", "property": "point defect", "of": {"defect": "Nb on Te's site"}, "method": {"name": "DD-RSH-CAM supercell at one k-point, with the atoms held where r²SCAN left them after a search in PBEsol, and corrected for its size", "program": "VASP 6.6.1, with our DFT code for the band gap and the permittivities, and pydefect 0.10.1 for the correction", "known_error": "Seventeen donors' levels were 0.19 eV from measured ones on average, but the six deeper than 0.1 eV were 0.4 off and the worst 1.7."}, "notes": ["Where Nb has a partly filled d or f shell, its levels are less sure, since its structures and spins are r²SCAN's, and a hybrid too can misplace such a shell.", "Only the nearest neighbours are listed, so longer bonds may be left out.", "In our tests on nine oxides of Zn, Cd or main-group metals, DD-RSH-CAM's gap was always wider than the measured one, by 0.7 eV on average. So this gap may be too wide, and levels may lie nearer one edge or both than is given.", "The remaining notes are on the crystal's structure and ground state.", "The gap in r²SCAN is typically 20 to 30% too narrow, by our tests.", "With spin–orbit coupling a gap in r²SCAN is usually too narrow, so it needn't be nearer the real one than the gap without."], "caution": "Some of these results are doubtful; see the notes after them.", "values": {"host_band_gap_eV": 5.24, "stable_charges": [1, 0, -3], "transition_levels": [{"charges": "+1/0", "above_valence_band_eV": 3.16, "below_conduction_band_eV": 2.08}, {"charges": "0/-3", "above_valence_band_eV": 3.54, "below_conduction_band_eV": 1.7}]}, "structure": {"cell": {"a": 8.078, "b": 12.558, "c": 4.462, "beta": 123.4}, "sites": [["Te", "4a", 0, 0.1107, 0], ["Se", "4a", 0.0014, 0.3777, 0.2583], ["O", "4a", 0.1881, 0.3902, 0.1809], ["O", "4a", 0.3146, 0.1068, 0.3123], ["O", "4a", 0.498, 0.4528, 0.885], ["O", "4a", 0.4988, 0.2544, 0.8238]], "relaxed_in": "r²SCAN", "starting_structure": "a measured one from the Crystallography Open Database"}, "ground_state": {"method": "r²SCAN", "program": "our DFT code", "energy_above_hull_meV_per_atom": 0, "magnetic_order": "none"}, "notes_on_the_results": {"notes": ["Charges from +1 to −3 were calculated, in a supercell of 60 atoms whose images lie 9.8 Å apart. There, at one mean-value k-point, away from Γ, VASP relaxed 16 defect structures with PBEsol, and then, with r²SCAN, the best at each charge that the defect held. A relaxation stops, often at its first step in the second functional, once it is predicted to gain under 4 meV more in the first or 8 meV in the second, and that gain is counted. One that runs out of steps may have up to 50 meV left. The size correction (after Kumagai and Oba) uses a static permittivity taken as 7 to 165 by axis. In our DFT code's perturbation theory with r²SCAN a polar vibration is too near zero in frequency to fix the permittivity, and that vibration is taken as real and very soft. Of two sites it is on the one that is lowest at a charge of +1, by 0.02 eV in PBEsol. Its other charges were started only there, and on another site its levels may differ.", "VASP then ran DD-RSH-CAM on five of the defect's structures and on the perfect cell, with the atoms held. Those are the states that were stable in r²SCAN or might become so, and the hybrid hasn't tested any other charge. The valence-band top is the perfect cell's highest level, moved by r²SCAN's step from its k-point to the true top, and the gap of 5.2 eV is DD-RSH-CAM's by our DFT code. These values leave out spin–orbit coupling, which narrows the ground state's gap by 0.13 eV. DD-RSH-CAM's share of exact exchange falls from 100% at short range to 23% at long range, which is the inverse of the crystal's electronic permittivity, and is half way between at 0.4 Å.", "As the Fermi level rises through the gap, the defect's charge goes from +1 to 0, then −3. (+1/0) lies 3.16 eV above the valence-band top and 2.08 eV below the conduction-band bottom. (0/−3) lies 3.54 eV above the valence-band top and 1.70 eV below the conduction-band bottom. It takes more than one electron at once (negative U), and there the charge −1 lies 0.37 eV higher and −2 lies 0.57 eV higher.", "Counting from the valence-band top, the study from r²SCAN's energies, in HSE06's gap of 4.2 eV, has (+1/−3) at 2.62 eV. That puts (+1/−3) 1.57 eV below HSE06's conduction-band bottom.", "At a charge of +1, it has 5 O at 1.83 to 2.04 Å, where Te had 5 O at 1.90 to 2.23 Å, and lies 0.3 Å off the site, and one O atom has moved 1.1 Å off its site. At a charge of 0, with one unpaired electron and 88% of the atoms' spin on one Nb, it has 6 O at 2.02 to 2.37 Å, where Te had 5 O at 1.90 to 2.23 Å, and lies 0.3 Å off the site, and one O atom has moved 1.0 Å off its site. At a charge of −3, it has 5 O at 1.78 to 2.17 Å, where Te had 5 O at 1.90 to 2.23 Å, and lies 0.3 Å off the site, and 2 O atoms have moved 1.4 to 1.6 Å off their sites.", "At a charge of +1, DD-RSH-CAM leaves a force of 1.8 eV/Å, net of any in the perfect cell, on an atom, so that state might gain up to some tenths of an eV by relaxing.", "The remaining notes are on the crystal's structure and ground state.", "The crystal's structure is within 0.1 Å of space group Ima2.", "The crystal's relaxation began in space group P1 with 12 atoms in the primitive cell, and ended within 0.03 Å of the higher symmetry of space group Cc."]}, "run_times": {"this_property": ["Our DFT code, r²SCAN DFPT permittivity and Born charges with their ground state (12 atoms, 45 k-points, 256-point k-mesh for the density and further k-points of its own for the field's response): 44 s on 16 vCPUs (AMD EPYC).", "Our DFT code, RPA@r²SCAN dielectric matrix at one q-point with its ground state (12 atoms, 4 k-points, 788 empty bands, 150 eV screening cutoff): 26 s on 16 vCPUs (AMD EPYC).", "Our DFT code, DD-RSH-CAM single point (12 atoms, 45 k-points): 81 s on 16 vCPUs (AMD EPYC).", "Our DFT code, DD-RSH-CAM's screened stand-in single point with band energies (12 atoms, 45 k-points, bands at 6 k-points): 1.7 min on 16 vCPUs (AMD EPYC).", "Our DFT code, r²SCAN single point (12 atoms, 45 k-points): 9 s on 4 vCPUs (AMD EPYC).", "Our DFT code, r²SCAN single point (12 atoms, 210 k-points): 10 s on 16 vCPUs (AMD EPYC).", "Our DFT code, HSE06 single point with band energies (12 atoms, 45 k-points, bands at 6 k-points): 77 s on 16 vCPUs (AMD EPYC).", "Our DFT code, r²SCAN single point with band energies (12 atoms, 112 k-points, bands at 4 k-points): 23 s on 4 vCPUs (AMD EPYC).", "Our DFT code, r²SCAN DFPT Γ-point phonons, permittivity and Born charges with their ground state (12 atoms, 45 k-points, 256-point k-mesh for the density and further k-points of its own for the field's response): 62 s on 16 vCPUs (AMD EPYC).", "Our DFT code, r²SCAN DFPT Γ-point phonons with their ground state (12 atoms, 200 k-points): 77 s on 16 vCPUs (AMD EPYC).", "pydefect, finite-size charge corrections, 21 runs: 2 to 4 s each on 4 vCPUs (AMD EPYC), summing to 61 s.", "Its runs, timed or not, include those on the perfect crystal, and the semilocal search for the defect's structures."]}}